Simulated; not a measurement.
{"formula": "CuCrF6", "space_group": "R-3", "property": "phonon spectrum", "method": {"name": "harmonic phonons by finite displacements in r²SCAN+U", "program": "The DFT code for the forces and phonopy 4.13 for the interpolation, with our own scripts for the force constants and sums", "known_error": "In our tests of r²SCAN on magnetic insulators, mostly with a U, the highest optical frequency at Γ, without any longitudinal shift, was typically 1% from the measured one and at worst 35% (17 crystals), and the entropy, which lacks the spins' part, up to 22% too low (4)."}, "notes": ["The force constants are from frozen waves at 4 distinct wavevectors, on a superlattice that is at least 9 Å across.", "The LO–TO splitting is from Born charges and ε∞ found by perturbation theory with PBEsol+U, on the crystal as relaxed in PBEsol+U, with a U of 2.8 eV on Cr and 7 eV on Cu, so the longitudinal modes and the highest frequency are less sure than the rest.", "The optical frequencies at Γ are without the shift of the longitudinal modes.", "On a superlattice under 10 Å across the displacements may be off by 5% or more, since it has few of the long waves on which they rest.", "The sums over the modes are given whether or not the crystal survives to each temperature, and leave out anharmonicity, thermal expansion and the spins' part.", "The forces are those of its calculated ferrimagnetic order at 0 K.", "An instability between the calculated wavevectors could be missed, as could a weak one to a uniform strain.", "The Debye temperature is that of a Debye spectrum with the same mean frequency, and can lie far from the usual one, which rests on the sound waves.", "The dispersion's lines are in the reciprocal axes of the conventional cell, and run from Γ up to the wave that doubles the primitive cell. A point with * is interpolated, which is least sure for the lowest branches, and can make a real mode imaginary. At ζ = 0 the longitudinal modes have their shift for that direction. On a superlattice under 10 Å across, a low mode with * can be off by half or more, as one was in our test of HfVGe.", "Wavevectors q are in the reciprocal axes of the conventional cell.", "The remaining notes are on the crystal's structure and ground state.", "r²SCAN+U can choose the wrong magnetic order, or give one to a crystal that really has none."], "caution": "Some of these results are doubtful; see the notes after them.", "structure": {"cell": {"a": 4.824, "c": 13.17}, "sites": [["Cu", "3a", 0, 0, 0], ["Cr", "3b", 0, 0, 0.5], ["F", "18f", 0.0034, 0.3616, 0.2492]], "relaxed_in": "r²SCAN+U (U = 1 eV on Cr)", "starting_structure": "a calculated one, made by putting other elements into a structure from the Materials Project or the Crystallography Open Database and relaxing it with the learned potential PET-OMat"}, "values": {"has_imaginary_modes": false, "highest_frequency_cm-1": 678, "optical_frequencies_at_gamma_cm-1": [170, 170, 185, 185, 222, 267, 267, 272, 276, 297, 332, 332, 414, 424, 424, 448, 448, 497, 528, 534, 534], "highest_longitudinal_frequency_at_gamma_cm-1": 678, "frequencies_at_zone_boundary_cm-1": {"q = (0, 1/2, 1)": [98, 101, 152, 161, 170, 190, 213, 216, 217, 233, 267, 267, 297, 303, 338, 412, 440, 447, 448, 459, 502, 533, 536, 545], "q = (1/2, 0, 1/2)": [132, 141, 142, 144, 176, 183, 195, 200, 242, 244, 273, 284, 311, 340, 357, 362, 391, 391, 492, 507, 516, 517, 538, 550], "q = (0, 0, 3/2)": [138, 138, 139, 139, 191, 202, 224, 224, 225, 225, 251, 258, 351, 351, 357, 368, 371, 371, 502, 502, 518, 518, 533, 547]}, "dispersion_cm-1": {"(ζ, 0, 0)": {"ζ = 0": [0, 0, 0, 170, 170, 185, 191, 222, 267, 272, 276, 276, 297, 332, 332, 414, 424, 432, 448, 448, 497, 528, 534, 674], "ζ = 3/8*": [93, 101, 134, 159, 167, 192, 198, 215, 226, 253, 279, 284, 295, 339, 349, 367, 403, 410, 485, 492, 516, 517, 530, 586], "ζ = 3/4*": [90, 128, 150, 155, 179, 192, 200, 222, 228, 249, 255, 276, 309, 344, 357, 362, 381, 434, 462, 501, 510, 517, 536, 570], "ζ = 9/8*": [97, 105, 140, 157, 168, 199, 209, 219, 240, 246, 262, 272, 319, 334, 353, 367, 398, 405, 477, 493, 508, 521, 531, 588], "ζ = 3/2": [98, 101, 152, 161, 170, 190, 213, 216, 217, 233, 267, 267, 297, 303, 338, 412, 440, 447, 448, 459, 502, 533, 536, 545]}, "(ζ, ζ, 0)": {"ζ = 0": [0, 0, 0, 170, 170, 185, 191, 222, 267, 272, 276, 276, 297, 332, 332, 414, 424, 432, 448, 448, 497, 528, 534, 674], "ζ = 1/6*": [42, 98, 103, 161, 167, 190, 202, 224, 236, 245, 276, 290, 305, 327, 354, 378, 388, 431, 469, 489, 505, 518, 535, 617], "ζ = 1/4*": [75, 135, 143, 161, 167, 188, 194, 201, 227, 256, 277, 283, 300, 327, 359, 364, 385, 434, 472, 494, 516, 519, 537, 566], "ζ = 1/3*": [108, 140, 147, 158, 167, 181, 198, 200, 227, 259, 262, 280, 300, 326, 336, 372, 411, 439, 469, 481, 520, 526, 535, 540], "ζ = 1/2": [98, 101, 152, 161, 170, 190, 213, 216, 217, 233, 267, 267, 297, 303, 338, 412, 440, 447, 448, 459, 502, 533, 536, 545]}, "(0, 0, ζ)": {"ζ = 0": [0, 0, 0, 170, 170, 185, 185, 255, 267, 267, 272, 279, 297, 332, 332, 414, 424, 424, 448, 448, 497, 534, 534, 678], "ζ = 3/8*": [41, 41, 49, 169, 169, 187, 187, 245, 265, 265, 272, 285, 298, 333, 333, 410, 413, 413, 460, 460, 495, 533, 533, 665], "ζ = 3/4*": [79, 79, 100, 165, 165, 195, 195, 234, 257, 257, 264, 281, 316, 337, 337, 396, 396, 400, 478, 478, 495, 529, 529, 632], "ζ = 9/8*": [112, 112, 151, 156, 156, 208, 208, 224, 243, 243, 255, 266, 339, 345, 345, 380, 380, 384, 493, 493, 507, 523, 523, 586], "ζ = 3/2": [138, 138, 139, 139, 191, 202, 224, 224, 225, 225, 251, 258, 351, 351, 357, 368, 371, 371, 502, 502, 518, 518, 533, 547]}}, "density_of_states": {"bin_width_cm-1": 40, "percent_of_modes": [0, 1, 4, 9, 12, 11, 9, 8, 7, 6, 6, 5, 9, 10, 1, 1, 0]}, "mean_frequency_cm-1": 316, "mean_frequency_by_element_cm-1": {"Cu": 263, "Cr": 339, "F": 321}, "debye_temperature_of_the_mean_frequency_K": 606, "widest_gap_cm-1": 0, "zero_point_energy_meV_per_atom": 58.7, "vibrational_free_energy_meV_per_atom": {"50 K": 59, "100 K": 57, "200 K": 49, "298 K": 32, "600 K": -58, "1000 K": -233}, "vibrational_entropy_J_per_K_mol_atoms": {"50 K": 0.9, "100 K": 4.3, "200 K": 12.8, "298 K": 20.1, "600 K": 35.6, "1000 K": 47.9}, "isochoric_heat_capacity_J_per_K_mol_atoms": {"50 K": 2.3, "100 K": 8.1, "200 K": 16.4, "298 K": 20.2, "600 K": 23.6, "1000 K": 24.4}, "isochoric_specific_heat_at_298_K_J_per_g_K": 0.705, "mean_on_site_force_constant_N_per_m": {"Cu": 322, "Cr": 435, "F": 137}, "rms_displacement_along_one_axis_at_298_K_Å": {"Cu": 0.074, "Cr": 0.072, "F": 0.098}, "rms_displacement_along_one_axis_at_0_K_Å": {"Cu": 0.037, "Cr": 0.038, "F": 0.06}, "rms_displacement_by_axis_at_298_K_Å": {"Cu": {"c": 0.068, "perpendicular to c": 0.076}, "Cr": {"c": 0.067, "perpendicular to c": 0.075}, "F": {"c": 0.1, "perpendicular to c": 0.097}}}, "ground_state": {"method": "r²SCAN+U", "program": "dft", "energy_above_hull_meV_per_atom": 0, "magnetic_order": "ferrimagnetic"}, "notes_on_the_results": {"notes": ["Those differ slightly, which adds to the error of any difference between the runs, and can by itself fail a check.", "The zone's boundary is listed only where a wave doubles the cell. The softest mode there has 43% of its kinetic energy on F, 32% on Cu and 25% on Cr, and moves the atoms mostly perpendicular to c.", "The spectrum has no gap wider than 6 cm⁻¹.", "The remaining notes are on the crystal's structure and ground state.", "The crystal has moments on Cu, which has no U, and in our tests on such compounds the gap in r²SCAN+U was typically a third of HSE06's."]}, "run_times": {"this_property": ["r²SCAN+U single point, 43 runs (spin-polarised): from 11 s (8 atoms, 784 k-points) to 1.9 min (16 atoms, 392 k-points) on 16 vCPUs (AMD EPYC), summing to 43 min.", "PBEsol+U single point, 5 runs (8 atoms, 100 k-points, spin-polarised): 7 s to 2.0 min each on 4 vCPUs (AMD EPYC), summing to 5.1 min.", "PBEsol+U search for the lowest filling of the orbitals, 3 runs (8 atoms, 3×3×3 k-mesh, spin-polarised, light settings): 6 to 42 s each on 4 vCPUs (AMD EPYC), summing to 69 s.", "PBEsol+U single point, 6 runs (8 atoms, spin-polarised): from 7 s (48 k-points, light settings) to 18 s (100 k-points) on 4 vCPUs (AMD EPYC), summing to 71 s.", "PBEsol+U single point, 2 runs (8 atoms, spin-polarised): 15 s (448 k-points) and 16 s (384 k-points) on 16 vCPUs (AMD EPYC).", "PBEsol+U relaxation (8 atoms, 6×6×6 k-mesh, spin-polarised, 17 steps): 81 s on 4 vCPUs (AMD EPYC).", "PBEsol+U relaxation, 2 runs (8 atoms, 210 k-points, spin-polarised): 11 s (2 steps) and 32 s (13 steps) on 16 vCPUs (AMD EPYC).", "PBEsol+U single point with band energies, 2 runs (8 atoms, 448 k-points, spin-polarised): 13 s (bands at 45 k-points) and 22 s (bands at 657 k-points) on 16 vCPUs (AMD EPYC).", "PBEsol+U DFPT permittivity and Born charges with their ground state (8 atoms, 252 k-points, further k-points of its own for the field's response, spin-polarised): 89 s on 16 vCPUs (AMD EPYC).", "phonopy, phonon spectrum and thermal properties from given force constants (8 atoms): 3 s on 4 vCPUs (AMD EPYC).", "phonopy, phonon density of states from given force constants (8 atoms): 3 s on 4 vCPUs (AMD EPYC).", "phonopy, phonon dispersion from given force constants (8 atoms): 2 s on 4 vCPUs (AMD EPYC).", "Together these used 13 vCPU-hours."]}}